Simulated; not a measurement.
{"material": "amorphous SiO₂/largely crystalline HfO₂ with an oxide layer of 50% C and 50% Ca", "family": "dipole layers between amorphous silica and largely crystalline hafnia", "design": {"dopant": "C", "codopant": "Ca", "share": 50}, "added_cations_1e14_per_cm2": {"C": 3.63, "Ca": 3.63}, "method": "Learned potentials made this structure. NEP89 quenched the two films, and PET-MAD relaxed them, and then, with every mass set to 25 u, melted the middle of the stack at 5000 K, held it at 3200 K for 4.5 ps, cooled it to 1400 K in 9 ps and then to 100 K, and relaxed it. r²SCAN at 500 eV (PAW, Γ point, dipole correction) then relaxed it for up to 12 steps, towards 0.12 eV/Å. Atoms tagged 0 stayed where the potentials put them, and those tagged 2 moved as one body. The undoped stacks' and crystalline oxides' values were calculated beforehand in the DFT code, with the same PAW files. A threshold shift is the vacuum step of a blank, which is the same stack with a layer of HfO₂, less this stack's. In trials with C alone, no chain of bonds joined the silica to the hafnia in 12 of 16 cells. The shift of such a cell is that of two separate faces with the oxide between them, and not of a bonded gate stack. About half of the carbon was free CO₂.", "check_against_measurements": "This method missed its check: for six elements, differences between mean shifts were 0.32 V off, where 0.25 was allowed and predicting no change gives 0.44. That supports a large change's direction, and not its size. The other quantities are unchecked. No measured shift was compared for C. No measured shift was compared for Ca.", "limits": "There is no silicon channel, gate metal or fixed charge, and the layer was put at the interface by hand. The potentials have no explicit long-range electrostatics. PET-MAD's energies favour large dipoles more than r²SCAN's do, so it probably exaggerates differences between layers. The slab's free faces can set its gap. The melt's height is fixed by an assumed volume for each oxide, which the added thickness mostly repeats.", "note": "This is one small glass. Its step scatters from glass to glass by 0.6 to 1.2 V, depending on the layer, so only the mean of many is a prediction. A state's shares are as the DFT code divides it among the atoms, and another division would give other shares.", "zero_of_the_shifts": "The blank only adds HfO₂ to HfO₂, which should shift nothing, yet its vacuum step lies 0.26 ± 0.05 V from that of the stack with no layer, for an unknown cause. So the zero of these shifts is unsure by about that much, and those from the blank were mostly more negative than the measured ones.", "threshold_shift_of_all_cells_V": {"mean": -0.777, "standard_error": 0.092, "cells": 124, "mean_from_the_stack_with_no_layer": -0.517}, "r2SCAN": {"vacuum_step_hafnia_less_silica_eV": -0.764, "slab_gap_eV": 4.526, "highest_filled_state_shares": {"O": 0.95, "Si": 0.0, "Hf": 0.05, "C": 0.0, "Ca": 0.0}, "lowest_empty_state_shares": {"O": 0.42, "Si": 0.0, "Hf": 0.54, "C": 0.03, "Ca": 0.0}, "threshold_shift_V": -0.407, "largest_force_left_eV_per_angstrom": 0.594, "dopants": {"C": {"effective_coordination_number": 2.48, "oxygen_bond_angstrom": 1.221, "share_of_its_oxygens_on_Si": 0.1, "share_of_its_oxygens_on_Hf": 0.4}, "Ca": {"effective_coordination_number": 5.36, "oxygen_bond_angstrom": 2.363, "share_of_its_oxygens_on_Si": 0.35, "share_of_its_oxygens_on_Hf": 0.65}}, "Si_O_Si_bridges": 45, "oxygens_on_one_Si": 7, "O_O_bonds": 0}, "structure_from_the_learned_potentials": {"cell_angstrom": [10.5, 10.5, 29.0], "elements": "O O O O O Si Si O O O O O O O Si O O Si O O O Si Si Si Si O O Si O O O Si O Si O O O O O O O Si O O O Si O Si O O Si Si O O Si O Si O O Si Si O O O Si O Si O O Si O Si Hf Hf Hf Hf Hf O O O O Hf O O Hf O Hf Hf Hf O O O O Hf O Hf O O O O O O O O O O O O O O O Hf Hf O Hf O Hf O O O Hf O Hf O O O O Hf O Hf O Hf Hf Hf O O O O O O O O O Hf C O O C O C Ca O O O O Ca O Ca O O C O O Ca", "tags": "11101111001111100001111010001011000001101101100001000001001011000110000121212121212221212211122211122221221121121221221211112211111121221221221111111111111111111111", "positions_angstrom": [[3.156, 8.455, 13.162], [2.223, 7.938, 10.433], [2.556, 4.655, 9.827], [6.349, 4.383, 5.6], [6.97, 8.948, 9.152], [2.684, 7.487, 11.93], [2.565, 1.478, 9.647], [4.572, 7.609, 11.265], [3.03, 7.819, 5.952], [0.044, 4.913, 8.33], [10.221, 0.185, 9.898], [3.612, 3.519, 12.408], [8.142, 9.886, 11.403], [5.081, 5.127, 10.89], [0.172, 8.465, 13.309], [4.617, 9.996, 6.121], [5.6, 1.878, 5.606], [1.66, 4.864, 8.387], [2.139, 3.711, 7.354], [2.858, 5.86, 12.126], [7.104, 7.415, 11.256], [3.528, 4.673, 11.201], [2.479, 9.018, 9.275], [7.954, 4.515, 5.864], [5.685, 6.633, 10.617], [3.749, 8.804, 8.301], [10.024, 2.492, 7.286], [2.183, 3.877, 5.734], [4.053, 2.206, 10.029], [4.959, 3.397, 7.68], [0.053, 9.797, 12.423], [10.377, 2.842, 10.919], [3.728, 3.622, 5.304], [8.817, 10.15, 6.0], [9.662, 0.844, 5.269], [1.021, 2.878, 5.138], [1.15, 9.013, 8.299], [4.663, 4.813, 14.637], [6.19, 6.496, 9.083], [2.187, 6.271, 7.792], [1.287, 2.271, 10.193], [3.916, 3.489, 14.064], [5.723, 0.973, 8.079], [9.401, 8.344, 9.702], [2.563, 10.425, 10.112], [6.803, 7.678, 8.151], [1.872, 5.429, 5.325], [10.202, 9.527, 8.783], [5.679, 7.827, 6.982], [1.0, 7.316, 12.556], [5.149, 3.364, 6.052], [10.038, 2.383, 5.658], [9.385, 9.998, 7.502], [8.171, 4.303, 7.48], [5.798, 0.552, 6.497], [3.043, 1.413, 8.063], [9.48, 3.697, 8.228], [8.848, 3.365, 5.118], [9.654, 1.674, 11.84], [4.233, 8.568, 6.787], [7.944, 8.594, 10.414], [9.292, 3.12, 9.712], [7.244, 10.468, 6.117], [8.555, 5.945, 5.348], [9.135, 7.288, 6.067], [4.788, 9.616, 14.913], [4.539, 2.038, 8.458], [8.223, 7.359, 7.426], [0.26, 7.228, 6.245], [1.817, 6.752, 6.28], [8.934, 8.699, 5.266], [9.621, 0.136, 11.413], [0.971, 1.459, 23.446], [4.467, 4.952, 19.466], [3.566, 3.209, 22.361], [10.058, 8.281, 19.674], [8.814, 6.709, 22.338], [8.098, 4.799, 18.283], [2.449, 4.958, 22.065], [9.017, 6.668, 20.307], [7.694, 4.96, 22.053], [2.498, 9.76, 18.408], [4.936, 3.213, 23.834], [7.378, 10.203, 23.871], [6.23, 1.458, 23.457], [8.937, 1.34, 18.13], [3.566, 6.711, 22.358], [4.872, 0.753, 16.071], [8.812, 10.209, 22.337], [2.123, 3.207, 23.882], [0.074, 6.401, 18.335], [9.076, 7.928, 13.447], [6.299, 3.85, 19.306], [6.231, 4.959, 23.454], [10.181, 3.209, 23.813], [0.975, 4.956, 23.448], [3.794, 10.318, 20.157], [8.922, 7.057, 15.506], [4.201, 6.805, 20.122], [4.976, 1.465, 21.876], [4.976, 8.459, 21.874], [7.38, 6.709, 23.869], [2.121, 6.709, 23.874], [0.577, 3.466, 18.97], [7.695, 8.458, 22.05], [10.223, 1.462, 21.856], [6.391, 0.122, 19.667], [4.646, 2.136, 14.618], [10.224, 8.463, 21.858], [6.025, 5.618, 18.072], [6.606, 10.433, 16.754], [6.232, 8.456, 23.453], [0.185, 7.418, 16.652], [7.379, 3.21, 23.871], [0.975, 8.46, 23.445], [3.967, 7.256, 15.756], [3.564, 10.212, 22.357], [4.935, 10.212, 23.829], [7.118, 7.813, 14.479], [2.12, 10.21, 23.878], [3.21, 5.452, 15.94], [3.357, 4.742, 17.798], [4.929, 1.461, 19.751], [6.936, 8.28, 18.729], [10.182, 6.71, 23.812], [4.935, 6.711, 23.834], [2.477, 3.722, 14.864], [5.319, 8.636, 19.746], [4.363, 8.918, 18.062], [2.882, 8.86, 15.234], [3.801, 3.183, 20.209], [9.778, 4.865, 19.579], [8.812, 3.21, 22.338], [10.17, 1.652, 19.599], [2.448, 1.461, 22.063], [10.223, 4.957, 21.86], [0.244, 2.193, 15.943], [2.45, 8.463, 22.064], [4.974, 4.964, 21.875], [2.911, 0.129, 16.341], [10.179, 10.215, 23.811], [7.694, 1.458, 22.059], [9.179, 10.13, 20.136], [7.888, 10.165, 18.275], [6.869, 4.746, 18.531], [1.859, 8.402, 17.008], [9.034, 0.867, 15.12], [8.352, 7.596, 14.505], [4.39, 1.68, 17.86], [3.6, 0.628, 12.602], [5.567, 8.739, 12.979], [4.662, 0.363, 12.205], [8.925, 3.172, 20.298], [0.743, 8.756, 14.781], [1.38, 0.896, 18.771], [2.159, 2.638, 17.56], [2.544, 0.873, 12.993], [1.022, 5.082, 13.454], [9.498, 8.854, 17.751], [1.322, 6.066, 15.588], [9.877, 1.521, 15.56], [1.442, 8.636, 19.598], [0.176, 4.073, 11.829], [5.975, 7.991, 16.6]]}, "structure_after_r2SCAN": {"cell_angstrom": [10.5, 10.5, 29.0], "elements": "O O O O O Si Si O O O O O O O Si O O Si O O O Si Si Si Si O O Si O O O Si O Si O O O O O O O Si O O O Si O Si O O Si Si O O Si O Si O O Si Si O O O Si O Si O O Si O Si Hf Hf Hf Hf Hf O O O O Hf O O Hf O Hf Hf Hf O O O O Hf O Hf O O O O O O O O O O O O O O O Hf Hf O Hf O Hf O O O Hf O Hf O O O O Hf O Hf O Hf Hf Hf O O O O O O O O O Hf C O O C O C Ca O O O O Ca O Ca O O C O O Ca", "tags": "11101111001111100001111010001011000001101101100001000001001011000110000121212121212221212211122211122221221121121221221211112211111121221221221111111111111111111111", "positions_angstrom": [[3.331, 8.563, 13.006], [2.294, 7.919, 10.371], [2.573, 4.656, 9.795], [6.349, 4.383, 5.6], [6.985, 8.934, 9.165], [2.834, 7.515, 11.849], [2.548, 1.49, 9.622], [4.641, 7.584, 11.181], [3.03, 7.819, 5.952], [0.044, 4.913, 8.33], [10.166, 0.247, 9.818], [3.649, 3.555, 12.328], [8.18, 9.876, 11.395], [5.136, 5.092, 10.825], [0.369, 8.577, 13.171], [4.617, 9.996, 6.121], [5.6, 1.878, 5.606], [1.66, 4.864, 8.387], [2.139, 3.711, 7.354], [2.946, 5.888, 12.066], [7.163, 7.371, 11.224], [3.568, 4.69, 11.134], [2.48, 9.035, 9.256], [7.954, 4.515, 5.864], [5.752, 6.585, 10.579], [3.749, 8.804, 8.301], [10.024, 2.492, 7.286], [2.183, 3.877, 5.734], [4.032, 2.214, 10.007], [4.959, 3.397, 7.68], [0.203, 9.85, 12.217], [10.385, 2.875, 10.92], [3.728, 3.622, 5.304], [8.817, 10.15, 6.0], [9.662, 0.844, 5.269], [1.021, 2.878, 5.138], [1.15, 9.013, 8.299], [4.86, 5.131, 14.269], [6.236, 6.46, 9.044], [2.187, 6.271, 7.792], [1.27, 2.288, 10.155], [4.142, 3.716, 13.916], [5.723, 0.973, 8.079], [9.437, 8.34, 9.701], [2.543, 10.44, 10.091], [6.803, 7.678, 8.151], [1.872, 5.429, 5.325], [10.202, 9.527, 8.783], [5.679, 7.827, 6.982], [1.182, 7.374, 12.515], [5.149, 3.364, 6.052], [10.038, 2.383, 5.658], [9.385, 9.998, 7.502], [8.171, 4.303, 7.48], [5.798, 0.552, 6.497], [3.038, 1.414, 8.036], [9.48, 3.697, 8.228], [8.848, 3.365, 5.118], [9.645, 1.701, 11.817], [4.233, 8.568, 6.787], [7.984, 8.577, 10.413], [9.288, 3.161, 9.725], [7.244, 10.468, 6.117], [8.555, 5.945, 5.348], [9.135, 7.288, 6.067], [5.042, 9.956, 14.629], [4.531, 2.034, 8.448], [8.223, 7.359, 7.426], [0.26, 7.228, 6.245], [1.817, 6.752, 6.28], [8.934, 8.699, 5.266], [9.636, 0.176, 11.35], [1.3, 2.014, 23.123], [4.823, 5.498, 19.173], [3.895, 3.765, 22.038], [10.406, 8.812, 19.395], [9.143, 7.264, 22.015], [8.441, 5.348, 17.964], [2.778, 5.513, 21.743], [9.32, 7.209, 19.992], [8.024, 5.515, 21.73], [2.815, 10.304, 18.096], [5.266, 3.769, 23.512], [7.708, 10.759, 23.548], [6.56, 2.013, 23.134], [9.257, 1.844, 17.766], [3.896, 7.266, 22.036], [5.168, 1.058, 15.84], [9.141, 10.764, 22.014], [2.452, 3.762, 23.559], [0.506, 6.912, 18.169], [9.299, 7.99, 13.313], [6.638, 4.352, 18.936], [6.56, 5.514, 23.132], [10.51, 3.764, 23.49], [1.304, 5.512, 23.125], [4.114, 10.866, 19.836], [9.174, 7.344, 15.442], [4.541, 7.367, 19.779], [5.305, 2.021, 21.553], [5.306, 9.015, 21.551], [7.709, 7.264, 23.546], [2.451, 7.265, 23.552], [0.869, 3.988, 18.632], [8.024, 9.014, 21.727], [10.552, 2.018, 21.533], [6.725, 0.678, 19.312], [5.007, 2.443, 14.414], [10.553, 9.018, 21.535], [6.364, 6.151, 17.738], [6.964, 10.822, 16.414], [6.562, 9.012, 23.13], [0.519, 7.825, 16.445], [7.708, 3.766, 23.548], [1.304, 9.015, 23.123], [4.305, 7.634, 15.495], [3.893, 10.768, 22.035], [5.264, 10.768, 23.507], [7.349, 7.924, 14.337], [2.45, 10.765, 23.556], [3.53, 5.852, 15.663], [3.72, 5.219, 17.525], [5.263, 2.009, 19.432], [7.26, 8.79, 18.48], [10.511, 7.266, 23.489], [5.264, 7.266, 23.511], [2.788, 3.938, 14.856], [5.632, 9.209, 19.439], [4.716, 9.504, 17.714], [3.139, 9.227, 14.999], [4.149, 3.731, 19.893], [10.107, 5.394, 19.31], [9.142, 3.765, 22.015], [10.462, 2.18, 19.256], [2.777, 2.017, 21.74], [10.553, 5.513, 21.537], [0.179, 3.0, 15.406], [2.78, 9.018, 21.742], [5.303, 5.519, 21.552], [3.152, 0.538, 16.021], [10.508, 10.77, 23.489], [8.024, 2.014, 21.737], [9.505, 10.676, 19.806], [8.234, 10.65, 17.949], [7.21, 5.271, 18.191], [2.204, 8.803, 16.78], [9.482, 1.078, 14.879], [8.588, 7.749, 14.396], [4.639, 2.09, 17.561], [3.967, 0.632, 12.402], [5.709, 8.701, 12.902], [4.984, 0.357, 11.908], [9.235, 3.7, 19.976], [0.961, 9.029, 14.59], [1.66, 1.419, 18.41], [2.468, 3.162, 17.232], [2.947, 0.883, 12.887], [1.121, 5.129, 13.458], [9.831, 9.311, 17.46], [1.619, 6.392, 15.401], [10.065, 2.038, 15.163], [1.78, 9.203, 19.314], [0.244, 4.08, 11.843], [6.302, 8.356, 16.415]]}, "run_times": ["melt and quench of 2 cells with the learned potential PET-MAD, 64 runs (164 atoms): 2,156 to 4,932 s each on 4 vCPUs (AMD EPYC, Intel Xeon).", "r²SCAN relaxation, 125 runs (164 atoms): 141 to 1,114 s each on 16 vCPUs (AMD EPYC, Intel Xeon).", "HSE06 single point, 4 runs (164 atoms): 451 to 696 s each on 16 vCPUs (AMD EPYC)."]}